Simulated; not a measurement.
{"material": "amorphous Co₇₄B₁₄Si₇Al₅", "nominal_atomic_percent": {"Al": 5.0, "B": 14.0, "Co": 74.0, "Si": 7.0}, "how_its_cells_were_made": "The learned potential PET-OMat-S 1.0 cooled 4 melts of about 100 atoms (starting temperature 2300 to 2500 K) at 65 to 68 K/ps, with its pressure corrected to DFT's, to 45% of their starting temperature, and then to 300 K in a few ps. VASP, in r²SCAN at one k-point, with collinear spin from a ferromagnetic start, then relaxed each glass's atoms and volume at 0 K. So fast a quench leaves more disorder than a real glass has, and the composition may really crystallise or unmix.", "cell": "Number 3 of 4. One cell's values scatter about the glass's.", "atoms_in_the_cell": {"Al": 5, "B": 14, "Co": 73, "Si": 7}, "structure": {"method": "A learned potential's quench, relaxed in r²SCAN by VASP.", "cubic_cell_side_angstrom": 10.038, "positions_angstrom": {"Al": [[5.17, 9.56, 6.88], [1.14, 2.99, 9.7], [1.5, 8.08, 6.23], [7.02, 5.67, 1.64], [7.39, 3.51, 5.44]], "B": [[9.71, 3.24, 4.86], [4.45, 0.02, 8.94], [4.63, 7.84, 5.06], [0.11, 3.21, 3.12], [6.68, 3.07, 2.09], [1.37, 6.32, 0.44], [9.51, 5.64, 7.65], [4.54, 0.89, 4.9], [5.26, 6.29, 7.69], [2.8, 4.64, 2.81], [4.34, 4.83, 3.91], [7.03, 5.59, 4.9], [7.07, 1.4, 9.57], [2.7, 1.31, 4.63]], "Co": [[5.02, 5.53, 0.15], [1.54, 2.74, 5.64], [8.91, 9.89, 9.84], [0.32, 1.29, 3.89], [2.7, 9.49, 7.82], [0.81, 4.36, 1.71], [2.78, 2.02, 1.12], [1.82, 6.46, 2.42], [2.18, 2.68, 3.18], [9.28, 5.12, 5.63], [5.78, 4.49, 8.25], [1.35, 5.74, 6.74], [3.58, 9.51, 0.63], [0.47, 6.76, 4.55], [0.83, 8.26, 0.82], [9.84, 3.56, 7.39], [8.86, 5.06, 3.31], [6.59, 3.3, 0.12], [5.61, 7.64, 1.14], [4.5, 3.46, 2.09], [3.29, 9.32, 5.09], [3.1, 1.5, 8.98], [9.51, 7.24, 9.0], [7.74, 0.66, 7.82], [5.71, 9.4, 4.41], [6.74, 6.73, 9.13], [1.02, 1.54, 7.71], [3.36, 5.58, 8.43], [0.88, 5.19, 9.02], [3.69, 7.24, 6.75], [3.83, 8.32, 2.84], [8.93, 2.22, 9.42], [4.23, 2.91, 4.62], [5.15, 5.25, 5.78], [3.23, 7.19, 0.56], [5.97, 1.74, 3.4], [4.56, 7.96, 8.82], [1.27, 0.35, 5.79], [9.26, 7.39, 6.64], [6.29, 9.55, 9.72], [2.8, 4.76, 0.69], [5.49, 1.65, 8.37], [8.62, 3.67, 1.33], [6.25, 4.36, 3.56], [3.87, 0.79, 2.97], [7.71, 9.3, 5.95], [8.26, 2.63, 3.44], [8.32, 4.76, 9.16], [9.49, 9.69, 2.19], [0.11, 1.83, 1.53], [4.29, 5.95, 2.32], [6.29, 1.42, 5.87], [7.44, 8.51, 2.91], [7.48, 2.96, 7.74], [1.12, 0.36, 9.82], [8.03, 7.98, 0.73], [9.06, 1.55, 5.96], [9.48, 7.44, 2.68], [1.77, 0.18, 2.12], [1.19, 4.66, 4.16], [6.22, 7.47, 6.32], [5.1, 1.48, 0.75], [5.82, 6.89, 3.81], [7.47, 5.55, 6.98], [1.86, 7.49, 8.65], [7.55, 1.2, 1.46], [9.43, 6.0, 0.95], [9.91, 9.48, 7.59], [2.44, 3.54, 7.76], [3.45, 1.42, 6.57], [9.63, 9.11, 4.71], [3.02, 6.6, 4.54], [8.15, 7.13, 4.66]], "Si": [[7.89, 0.5, 3.98], [2.98, 4.58, 5.75], [4.23, 3.37, 9.58], [4.96, 3.13, 6.75], [1.6, 8.55, 3.6], [5.72, 9.73, 2.05], [7.69, 8.45, 8.1]]}}, "density": {"method": "The volume that VASP's r²SCAN gave after the learned potential's quench.", "known_error": "Against 31 measured amorphous metals it was 3% high on average, and its root-mean-square error in a change was 9%.", "g_per_cm3": 7.86}}